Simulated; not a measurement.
{"formula": "CoP3", "space_group": "Im-3", "property": "the elastic constants, and the bulk, shear and Young's moduli", "method": {"name": "small strains, starting from the crystal as relaxed in MS2", "program": "VASP 6.6.1", "run_in": "MS2", "as_run": ["VASP strained the relaxed crystal, in MS2."], "in_general": "The cell is strained slightly along each independent direction, its atoms are relaxed, and the elastic constants are read from the stresses, in the ground state's own method and magnetic order. The moduli are Hill's means for a dense polycrystal at 0 K. They say how a perfect crystal gives at first, and nothing of when it yields or breaks. Our DFT code, VASP or ABINIT gives the forces and stresses, and our own scripts fit the constants to them. Outside our DFT code they also relax the atoms, and they correct VASP's stress for its cutoff."}, "notes": ["VASP strained the relaxed crystal, in MS2."], "structure": {"cell": {"a": 7.699}, "sites": [["Co", "8c", 0.25, 0.25, 0.25], ["P", "24g", 0, 0.1437, 0.3502]], "relaxed_in": "MS2", "starting_structure": "a measured one from the Crystallography Open Database"}, "values": {"bulk_modulus_in_GPa": 151, "shear_modulus_in_GPa": 132, "Young's_modulus_in_GPa": 306}, "notes_on_the_results": {"notes": ["Elastic constants in GPa (atoms relaxed under strains of about 2%): C₁₁ = 338, C₁₂ = 57.1, C₄₄ = 126.", "A polycrystal, by Hill's mean: bulk modulus 151 GPa, shear modulus 132 GPa, Young's modulus 306 GPa, Poisson's ratio 0.16."]}, "run_times": {"this_calculation": ["The learned potential PET-OMat, finite-difference Hessian to precondition DFT's relaxation, 2 runs (16 atoms): 9 s each on 4 vCPUs (AMD EPYC).", "VASP, MS2 relaxation in a fixed cell for the elastic constants, 2 runs (16 atoms, 9×9×9 k-mesh, 4 steps): 43 to 46 min each on 32 vCPUs.", "Together these used 47 vCPU-hours."]}}